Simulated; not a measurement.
{"material": "amorphous SiO₂/largely crystalline HfO₂ with an oxide layer of 50% Mg and 50% Sr, at 10.9×10¹⁴ cations/cm²", "family": "thinner and thicker dipole layers between amorphous silica and largely crystalline hafnia", "design": {"dopant": "Mg", "codopant": "Sr", "share": 50, "cations": 12}, "added_cations_1e14_per_cm2": {"Mg": 5.44, "Sr": 5.44}, "method": "Learned potentials made this structure. NEP89 quenched the two films, and PET-MAD relaxed them, and then, with every mass set to 25 u, melted the middle of the stack at 5000 K, held it at 3200 K for 4.5 ps, cooled it to 1400 K in 9 ps and then to 100 K, and relaxed it. r²SCAN at 500 eV (PAW, Γ point, dipole correction) then relaxed it for up to 12 steps, towards 0.12 eV/Å. Atoms tagged 0 stayed where the potentials put them, and those tagged 2 moved as one body. The undoped stacks' and crystalline oxides' values were calculated beforehand in the DFT code, with the same PAW files. A threshold shift is the vacuum step of a blank, which is the same stack with a layer of HfO₂, less this stack's. The blank's layer has as many cations as this one. What HSE06 adds to the blank is taken from a blank with eight. No cell was tested for whether bonds still join the silica to the hafnia.", "check_against_measurements": "At this dose the method failed its check. With La, Al and Y, mean shifts from the blank were 0.37 V off, where predicting no shift gives 0.29, though the three came out in the measured order. From the stack with no layer, which wasn't the check's zero, they were 0.20 V off. The measured values were interpolated or scaled from other doses, and the other elements and quantities are unchecked at this one. Measured with Mg alone, in other stacks: −0.2 V (Ritzenthaler et al., ICICDT 2015) and −0.5 V (Sato et al., VLSI Symposium 2008), both at unknown doses. Measured with Sr alone, in other stacks: the most negative of five caps of unknown dose (Kirsch et al., Applied Physics Letters, 2008), whose shifts were 0.25 to 0.6 V in size (Sivasubramani et al., VLSI Symposium 2007).", "limits": "There is no silicon channel, gate metal or fixed charge, and the layer was put at the interface by hand. The potentials have no explicit long-range electrostatics. PET-MAD's energies favour large dipoles more than r²SCAN's do, so it probably exaggerates differences between layers. The slab's free faces can set its gap. The melt's height is fixed by an assumed volume for each oxide, which the added thickness mostly repeats.", "note": "This is one small glass. Its step scatters from glass to glass by 0.6 to 1.2 V, depending on the layer, so only the mean of many is a prediction. A state's shares are as the DFT code divides it among the atoms, and another division would give other shares.", "zero_of_the_shifts": "The blank only adds HfO₂ to HfO₂, which should shift nothing, yet its vacuum step lies 0.41 ± 0.05 V from that of the stack with no layer, for an unknown cause. So the zero of these shifts is unsure by about that much, and those from the blank were mostly more negative than the measured ones.", "threshold_shift_of_all_cells_V": {"mean": -1.234, "standard_error": 0.091, "cells": 128, "mean_from_the_stack_with_no_layer": -0.824}, "r2SCAN": {"vacuum_step_hafnia_less_silica_eV": -0.064, "slab_gap_eV": 3.481, "highest_filled_state_shares": {"Si": 0.01, "O": 0.94, "Hf": 0.03, "Sr": 0.0, "Mg": 0.01}, "lowest_empty_state_shares": {"Si": 0.28, "O": 0.63, "Hf": 0.0, "Sr": 0.03, "Mg": 0.06}, "threshold_shift_V": -1.656, "largest_force_left_eV_per_angstrom": 0.096, "dopants": {"Mg": {"effective_coordination_number": 3.78, "oxygen_bond_angstrom": 2.015, "share_of_its_oxygens_on_Si": 0.83, "share_of_its_oxygens_on_Hf": 0.35}, "Sr": {"effective_coordination_number": 5.67, "oxygen_bond_angstrom": 2.559, "share_of_its_oxygens_on_Si": 0.7, "share_of_its_oxygens_on_Hf": 0.45}}, "Si_O_Si_bridges": 36, "oxygens_on_one_Si": 24, "O_O_bonds": 0}, "structure_from_the_learned_potentials": {"cell_angstrom": [10.5, 10.5, 30.0], "elements": "Si O O Si Si O O O O Si O O O Si O Si O Si O O O O Si O Si Si Si Si O O Si O O O Si Si Si Si O O O O Si O O O Si O O O O O O O O Si O O O O O O O O O Si O Si O Si O Si O O O Hf O O Hf O Hf Hf Hf O O Hf Hf O Hf O O O Hf O Hf O O O O O Hf Hf O O Hf O Hf O O O O O O Hf Hf O O Hf O O O O O Hf O Hf O O O Hf O Hf O O O Hf Hf O O Hf O O O O Sr O Sr Mg O O O Mg Mg Sr Sr Mg O O Sr Sr O O Mg O O Mg O O", "tags": "011110101110101011011100011100110011010010000101001111111101111000100001212211212121211222211211112122212211112111122122121122222212211212112121111111111111111111111111", "positions_angstrom": [[6.169, 8.598, 8.663], [8.736, 9.713, 14.561], [9.426, 3.087, 9.879], [8.918, 7.903, 9.553], [9.052, 3.465, 16.036], [3.147, 6.063, 6.904], [2.402, 6.712, 13.792], [7.966, 6.501, 6.161], [5.594, 8.052, 10.054], [7.89, 0.221, 13.743], [1.974, 0.864, 20.522], [3.481, 0.656, 8.324], [2.306, 1.506, 16.346], [1.668, 5.991, 7.594], [7.778, 6.863, 13.526], [1.436, 3.488, 6.295], [5.696, 5.375, 14.491], [2.674, 2.626, 13.07], [7.749, 8.847, 8.855], [6.544, 0.782, 14.395], [4.895, 1.41, 10.296], [2.369, 9.103, 10.417], [9.06, 3.06, 6.641], [9.16, 4.525, 7.285], [2.323, 1.757, 8.512], [8.165, 1.052, 11.449], [6.181, 6.857, 14.082], [1.046, 7.038, 12.919], [2.502, 4.258, 5.282], [5.231, 5.897, 5.504], [1.451, 7.886, 10.112], [9.171, 4.351, 14.673], [0.892, 1.212, 9.033], [1.892, 6.64, 9.074], [8.654, 6.219, 12.333], [0.732, 1.179, 15.887], [6.396, 6.218, 6.648], [2.38, 7.27, 15.395], [6.425, 4.864, 7.585], [9.197, 1.808, 7.674], [7.505, 10.137, 12.133], [5.918, 7.503, 7.504], [6.14, 3.351, 7.008], [2.119, 2.193, 6.959], [5.834, 2.175, 8.078], [2.976, 2.909, 9.51], [3.899, 4.96, 5.931], [10.224, 6.006, 12.827], [10.445, 3.09, 5.7], [4.702, 3.563, 6.259], [3.708, 6.83, 16.2], [3.779, 3.341, 12.023], [8.858, 1.411, 12.949], [1.161, 2.836, 12.556], [8.233, 4.728, 11.936], [4.327, 2.955, 10.509], [7.108, 2.187, 11.272], [9.19, 0.595, 10.254], [7.493, 2.953, 6.126], [5.392, 4.149, 10.252], [1.589, 6.853, 11.407], [10.401, 8.443, 9.895], [2.875, 3.394, 14.519], [9.209, 6.753, 8.492], [0.376, 6.528, 6.674], [5.028, 0.92, 8.742], [8.362, 7.307, 11.038], [9.854, 1.72, 9.156], [5.696, 10.062, 8.242], [9.309, 6.097, 7.044], [1.32, 4.409, 7.655], [3.16, 2.876, 16.056], [7.376, 10.044, 22.9], [2.145, 8.221, 20.98], [2.122, 2.309, 24.666], [5.626, 3.68, 23.191], [0.639, 0.458, 14.48], [3.118, 1.086, 13.158], [3.878, 6.264, 24.293], [8.792, 6.29, 20.026], [2.126, 3.679, 23.193], [5.58, 10.13, 19.24], [9.125, 8.931, 23.193], [6.892, 8.361, 18.756], [5.629, 5.119, 24.717], [7.38, 2.082, 20.462], [0.228, 7.466, 20.459], [7.374, 7.519, 22.709], [0.378, 6.266, 24.293], [0.373, 7.518, 22.709], [9.126, 7.56, 24.666], [5.591, 8.78, 21.031], [3.964, 7.423, 20.581], [5.628, 10.369, 24.716], [2.184, 4.307, 19.071], [3.98, 0.675, 18.994], [0.692, 5.654, 19.536], [0.428, 3.115, 18.983], [2.123, 7.559, 24.668], [9.14, 1.005, 20.281], [2.125, 8.93, 23.195], [7.378, 6.265, 24.292], [3.871, 7.518, 22.71], [6.985, 0.995, 18.636], [0.376, 1.016, 24.291], [0.376, 10.043, 22.903], [0.354, 1.951, 20.657], [9.235, 4.627, 17.216], [5.702, 0.93, 20.857], [2.158, 3.434, 20.993], [0.372, 2.267, 22.707], [10.376, 2.516, 16.108], [0.24, 10.481, 16.88], [9.354, 4.524, 19.279], [7.354, 7.56, 20.598], [9.126, 10.369, 24.717], [3.869, 2.267, 22.707], [10.489, 8.993, 15.324], [0.378, 4.795, 22.904], [2.127, 10.368, 24.717], [3.506, 5.732, 19.649], [5.623, 2.31, 24.662], [5.813, 6.228, 20.647], [5.501, 4.669, 19.43], [2.129, 5.117, 24.718], [3.876, 1.016, 24.291], [9.123, 2.31, 24.662], [3.876, 4.794, 22.903], [5.624, 7.56, 24.665], [9.126, 3.681, 23.191], [7.373, 3.75, 19.189], [7.377, 1.017, 24.29], [3.875, 10.043, 22.903], [9.192, 3.486, 21.054], [4.021, 3.28, 19.103], [5.625, 8.931, 23.192], [3.824, 1.907, 20.589], [7.372, 2.27, 22.706], [5.624, 3.442, 21.101], [5.487, 7.82, 17.235], [9.127, 5.119, 24.717], [9.053, 8.637, 21.074], [7.377, 4.796, 22.901], [4.195, 8.373, 18.801], [8.911, 9.77, 18.29], [4.772, 2.672, 16.12], [4.306, 10.164, 14.723], [10.012, 3.767, 12.94], [9.204, 8.032, 16.449], [2.281, 8.893, 15.52], [7.682, 2.663, 16.069], [9.585, 6.189, 16.06], [4.633, 5.055, 16.173], [6.576, 3.233, 13.781], [1.117, 0.15, 12.073], [6.645, 8.435, 11.631], [5.413, 7.505, 12.799], [5.702, 5.789, 17.688], [2.184, 9.828, 18.331], [4.133, 6.288, 11.077], [0.862, 6.848, 15.742], [6.104, 7.884, 15.321], [7.545, 3.771, 10.317], [0.32, 8.558, 18.957], [5.457, 9.923, 17.033], [6.305, 1.432, 16.734], [0.434, 8.465, 13.285], [2.757, 4.14, 17.007]]}, "structure_after_r2SCAN": {"cell_angstrom": [10.5, 10.5, 30.0], "elements": "Si O O Si Si O O O O Si O O O Si O Si O Si O O O O Si O Si Si Si Si O O Si O O O Si Si Si Si O O O O Si O O O Si O O O O O O O O Si O O O O O O O O O Si O Si O Si O Si O O O Hf O O Hf O Hf Hf Hf O O Hf Hf O Hf O O O Hf O Hf O O O O O Hf Hf O O Hf O Hf O O O O O O Hf Hf O O Hf O O O O O Hf O Hf O O O Hf O Hf O O O Hf Hf O O Hf O O O O Sr O Sr Mg O O O Mg Mg Sr Sr Mg O O Sr Sr O O Mg O O Mg O O", "tags": "011110101110101011011100011100110011010010000101001111111101111000100001212211212121211222211211112122212211112111122122121122222212211212112121111111111111111111111111", "positions_angstrom": [[6.169, 8.598, 8.663], [8.717, 9.534, 14.427], [9.432, 3.074, 9.896], [8.91, 7.894, 9.555], [9.073, 3.212, 15.87], [3.147, 6.063, 6.904], [2.389, 6.54, 13.684], [7.966, 6.501, 6.161], [5.574, 8.017, 10.023], [7.854, 0.056, 13.657], [1.939, 0.552, 20.342], [3.481, 0.656, 8.324], [2.331, 1.253, 16.205], [1.668, 5.991, 7.594], [7.757, 6.724, 13.463], [1.436, 3.488, 6.295], [5.694, 5.171, 14.37], [2.639, 2.486, 12.965], [7.749, 8.847, 8.855], [6.483, 0.568, 14.287], [4.873, 1.392, 10.29], [2.377, 9.04, 10.439], [9.06, 3.06, 6.641], [9.16, 4.525, 7.285], [2.323, 1.757, 8.512], [8.132, 0.946, 11.382], [6.152, 6.661, 13.978], [1.008, 6.871, 12.867], [2.502, 4.258, 5.282], [5.231, 5.897, 5.504], [1.427, 7.853, 10.119], [9.099, 4.102, 14.504], [0.892, 1.212, 9.033], [1.892, 6.64, 9.074], [8.627, 6.102, 12.262], [0.744, 0.966, 15.772], [6.396, 6.218, 6.648], [2.338, 7.038, 15.304], [6.425, 4.864, 7.585], [9.197, 1.808, 7.674], [7.486, 10.017, 12.021], [5.918, 7.503, 7.504], [6.14, 3.351, 7.008], [2.119, 2.193, 6.959], [5.834, 2.175, 8.078], [2.978, 2.922, 9.474], [3.899, 4.96, 5.931], [10.191, 5.843, 12.743], [10.445, 3.09, 5.7], [4.702, 3.563, 6.259], [3.66, 6.574, 16.088], [3.741, 3.282, 11.984], [8.796, 1.283, 12.893], [1.13, 2.676, 12.423], [8.172, 4.638, 11.84], [4.31, 2.932, 10.488], [7.095, 2.093, 11.188], [9.19, 0.558, 10.197], [7.493, 2.953, 6.126], [5.377, 4.114, 10.219], [1.528, 6.76, 11.348], [10.388, 8.444, 9.908], [2.807, 3.211, 14.427], [9.209, 6.753, 8.492], [0.376, 6.528, 6.674], [5.028, 0.92, 8.742], [8.353, 7.231, 11.002], [9.854, 1.72, 9.156], [5.696, 10.062, 8.242], [9.309, 6.097, 7.044], [1.32, 4.409, 7.655], [3.156, 2.646, 15.928], [7.36, 9.704, 22.721], [2.128, 7.897, 20.797], [2.106, 1.969, 24.486], [5.611, 3.34, 23.011], [0.643, 0.239, 14.37], [3.1, 0.952, 13.014], [3.862, 5.924, 24.114], [8.764, 5.99, 19.813], [2.11, 3.339, 23.014], [5.561, 9.841, 19.098], [9.11, 8.59, 23.014], [6.883, 8.077, 18.593], [5.613, 4.779, 24.537], [7.355, 1.785, 20.297], [0.209, 7.15, 20.278], [7.359, 7.178, 22.53], [0.362, 5.926, 24.114], [0.357, 7.178, 22.529], [9.11, 7.22, 24.487], [5.577, 8.459, 20.859], [3.951, 7.105, 20.416], [5.612, 10.029, 24.537], [2.158, 4.009, 18.924], [3.962, 0.372, 18.839], [0.665, 5.335, 19.392], [0.402, 2.813, 18.803], [2.107, 7.219, 24.489], [9.118, 0.697, 20.15], [2.109, 8.59, 23.015], [7.362, 5.925, 24.113], [3.855, 7.178, 22.53], [6.976, 0.699, 18.487], [0.36, 0.676, 24.112], [0.36, 9.703, 22.723], [0.333, 1.647, 20.481], [9.207, 4.372, 17.047], [5.688, 0.618, 20.704], [2.142, 3.112, 20.819], [0.356, 1.927, 22.527], [10.452, 2.349, 15.923], [0.203, 10.292, 16.771], [9.329, 4.218, 19.11], [7.337, 7.238, 20.428], [9.11, 10.028, 24.537], [3.854, 1.927, 22.528], [10.448, 8.787, 15.237], [0.362, 4.454, 22.724], [2.111, 10.028, 24.538], [3.487, 5.425, 19.48], [5.608, 1.97, 24.483], [5.799, 5.909, 20.468], [5.478, 4.36, 19.252], [2.113, 4.777, 24.539], [3.861, 0.676, 24.112], [9.107, 1.97, 24.483], [3.86, 4.454, 22.724], [5.608, 7.22, 24.485], [9.11, 3.341, 23.011], [7.351, 3.444, 19.011], [7.361, 0.677, 24.11], [3.86, 9.703, 22.724], [9.17, 3.178, 20.874], [4.001, 2.967, 18.929], [5.61, 8.591, 23.013], [3.803, 1.605, 20.421], [7.356, 1.93, 22.527], [5.602, 3.122, 20.915], [5.471, 7.556, 17.113], [9.111, 4.779, 24.537], [9.036, 8.319, 20.881], [7.361, 4.456, 22.721], [4.175, 8.083, 18.648], [8.908, 9.495, 18.217], [4.772, 2.454, 15.945], [4.217, 9.984, 14.639], [9.974, 3.625, 12.756], [9.143, 7.81, 16.306], [2.23, 8.658, 15.471], [7.751, 2.331, 15.931], [9.528, 5.963, 15.938], [4.599, 4.821, 16.026], [6.618, 3.048, 13.721], [1.058, 0.032, 12.006], [6.614, 8.313, 11.607], [5.389, 7.314, 12.699], [5.691, 5.512, 17.527], [2.166, 9.52, 18.201], [4.064, 6.216, 11.022], [0.808, 6.605, 15.587], [6.042, 7.69, 15.195], [7.489, 3.708, 10.268], [0.312, 8.196, 18.745], [5.421, 9.66, 16.892], [6.311, 1.145, 16.586], [0.394, 8.295, 13.212], [2.743, 3.894, 16.883]]}, "run_times": ["melt and quench of 2 cells with the learned potential PET-MAD, 64 runs (168 atoms): 3,238 to 5,884 s each on 4 vCPUs (AMD EPYC, Intel Xeon).", "r²SCAN relaxation, 128 runs (168 atoms): 125 to 979 s each on 16 vCPUs (AMD EPYC, Intel Xeon).", "HSE06 single point, 4 runs (168 atoms): 448 to 914 s each on 16 vCPUs (AMD EPYC, Intel Xeon)."]}